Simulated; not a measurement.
{"formula": "MgSe", "space_group": "R-3m", "property": "band gap", "method": {"name": "HSE06, without phonons or spin–orbit coupling, but for the values that name the coupling", "program": "dft", "known_error": "In our tests on 150 semiconductors to which it gave 1 to 4 eV, HSE06 missed the measured gap by 0.3 eV on average, and was up to about 1 eV too narrow in ionic ones."}, "notes": ["HSE06's band edges were sought on its k-mesh, at points where the ground state's bands lie at or near their edges, and where its own levels pointed to a narrower gap. So a place that symmetry doesn't fix is usually taken from those bands, and is only rough.", "Coordinates of k are in the reciprocal axes of the conventional cell."], "values": {"band_gap_eV": 3.34, "gap_type": "indirect", "valence_top_at": "near k = (0.11, 0.11, 0)", "conduction_bottom_at": "Γ", "least_direct_gap_eV": 3.46, "least_direct_gap_at": "Γ", "band_gap_with_spin_orbit_eV": 3.33}, "measured": ["Measured on MgSe (zinc blende, F-43m): band gap 4.05 eV (300 K).", "Measured on MgSe (zincblende, F-43m): band gap 4.0 eV."], "structure": {"cell": {"a": 4.323, "c": 21.579}, "sites": [["Mg", "6c", 0, 0, 0.2168], ["Se", "6c", 0, 0, 0.0923]], "relaxed_in": "r²SCAN+rVV10", "starting_structure": "a calculated one from the Alexandria database"}, "ground_state": {"method": "r²SCAN+rVV10", "program": "dft", "energy_above_hull_meV_per_atom": 146, "band_gap_eV": 2.9, "magnetic_order": "none"}, "notes_on_the_results": {"notes": ["The gap with spin–orbit coupling is HSE06's, less the 0.01 eV that the coupling takes from the gap in r²SCAN on this structure.", "The remaining notes are on the crystal's structure and ground state.", "The crystal's relaxation began in space group P-3m1 with 12 atoms in the primitive cell, and ended within 0.03 Å of the higher symmetry of space group R-3m.", "The crystal lies 146 meV per atom above another structure of this formula, a measured one (COD 9008673) in space group Fm-3m."]}, "run_times": {"this_property": ["HSE06 single point with band energies (4 atoms, 108 k-points, bands at 2 k-points): 7 s on 16 vCPUs (AMD EPYC).", "r²SCAN single point, 2 runs (4 atoms): 3 s (108 k-points) and 3 s (392 k-points) on 4 vCPUs (AMD EPYC).", "r²SCAN single point with band energies, 2 runs (4 atoms, 108 k-points): 3 s (bands at 11 k-points) and 4 s (bands at 69 k-points) on 4 vCPUs (AMD EPYC).", "r²SCAN+SOC single point with band energies (4 atoms, 108 k-points, with a search for the band edges over many further k-points): 6 s on 16 vCPUs (Intel Xeon).", "Together these used 4.3 vCPU-minutes.", "Of these, the runs added for a study of the band edges with spin–orbit coupling (methods run: r²SCAN, r²SCAN+SOC) used 2.5 vCPU-minutes.", "A calculation may also rest on runs that weren't added for it."]}}